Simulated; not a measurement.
{"formula": "ScPd", "space_group": "Pm-3m", "property": "relaxed structure and ground state", "method": {"name": "HSEsol", "program": "dft", "in_general": "The crystal is relaxed with density functional theory in a plane-wave PAW code, using HSEsol, a hybrid of PBEsol with a quarter of exact exchange at short range, with spin. DFT starts from a learned potential's guess (PET-MAD or PET-OMat) where that lies near the starting structure, and from the starting structure too where the guess goes far. A few collinear magnetic orders are tried wherever a moment survives, and the relaxation keeps the starting symmetry unless such an order lowers it. All this is at 0 K, for perfectly ordered crystals, without zero-point energy, spin–orbit coupling, a Hubbard U or long-range dispersion forces. Here r²SCAN relaxes each crystal first and searches its magnetic orders. HSEsol then relaxes it again on a coarser k-mesh, and its energy is corrected to the usual mesh by the change that r²SCAN shows between the two. In HSE06, where we tested it, that leaves an error of about 2 meV per atom in an insulator, and up to 20 in a metal. Where both functionals give a crystal no moments and a gap of over 0.15 eV, and r²SCAN shows that the coarser mesh displaces its structure, that is corrected in the same way.", "caveats": ["HSEsol keeps HSE06's screening length, which HSE06's authors chose partly by its agreement with 13 solids' measured band gaps."]}, "notes": ["HSEsol began from r²SCAN's result, and ran on a coarser k-mesh. Its energy is corrected to the usual mesh by the change that r²SCAN shows between the two, which in a metal leaves it uncertain by 5 to 20 meV per atom."], "values": {"volume_Å3_per_atom": 17.46, "density_g_per_cm3": 7.2, "formation_energy_eV_per_atom": -1.013, "band_gap_eV": 0.0, "magnetic_order": "none"}, "structure": {"cell": {"a": 3.269}, "sites": [["Sc", "1a", 0, 0, 0], ["Pd", "1b", 0.5, 0.5, 0.5]], "relaxed_in": "HSEsol", "starting_structure": "a measured one from the Crystallography Open Database", "before_relaxation": {"space_group": "Pm-3m", "cell": {"a": 3.283}, "sites": [["Sc", "1a", 0, 0, 0], ["Pd", "1b", 0.5, 0.5, 0.5]]}}, "measured": ["Measured at an unlisted temperature: a = 3.283 Å (Transactions of the Metallurgical Society of AIME 224, 1082, 1962; COD 1523179). The relaxed volume is 1.3% smaller."], "notes_on_the_results": {"notes": ["Relaxed ScPd: space group Pm-3m, 2 atoms in the primitive cell, 17.46 Å³ per atom, 7.20 g/cm³", "Neighbours: Sc has 8 Pd at 2.83 Å and 6 Sc at 3.27 Å. Pd has 8 Sc at 2.83 Å and 6 Pd at 3.27 Å.", "Formation energy: −1.013 eV per atom, from hcp Sc (space group P6_3/mmc, ferromagnetic in the lowest state that our search found in HSEsol, unlike the real metal) and fcc Pd (space group Fm-3m, ferromagnetic in the lowest state that our search found in HSEsol, unlike the real metal).", "Magnetism: no moments. No lower state with moments came from a search in r²SCAN, or from a start with high spins in HSEsol.", "r²SCAN had relaxed the crystal to 17.87 Å³ per atom.", "Band gap (HSEsol): none, so it is a metal."]}, "run_times": {"this_calculation": ["r²SCAN single point, 11 runs: from 1 s (2 atoms, 1,372 k-points) to 15 s (4 atoms, 1,024 k-points, spin-polarised, light settings) on 4 vCPUs (AMD EPYC), summing to 48 s.", "r²SCAN relaxation, 2 runs (2 atoms): 5 s (2,916 k-points, 2 steps) and 15 s (5,488 k-points, 4 steps) on 4 vCPUs (AMD EPYC).", "HSEsol single point, 3 runs (2 atoms, 1,372 k-points): from 22 s to 43 s (spin-polarised) on 16 vCPUs (AMD EPYC), summing to 99 s.", "HSEsol relaxation (2 atoms, 1,372 k-points, 5 steps): 2.1 min on 16 vCPUs (Intel Xeon).", "Together these used 65 vCPU-minutes."]}}